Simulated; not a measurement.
{"formula": "C4H12AgNSe5", "space_group": "Cc", "property": "spin–orbit splittings at the band edges", "method": {"name": "r²SCAN with spin–orbit coupling", "program": "dft", "known_error": "In our tests on 11 semiconductors with no atom heavier than tellurium, r²SCAN's split-off energies were typically 5% under the measured ones (in Carrier and Wei, arXiv:cond-mat/0403409), while its gaps are usually too narrow, and its spin splittings have had only one test against measurement (Sakano et al., arXiv:1205.3005)."}, "notes": ["The bands, and so the gap, were made self-consistent with spin–orbit coupling, with no atom moved.", "Coordinates of k are in the reciprocal axes of the conventional cell.", "The remaining notes are on the crystal's structure and ground state.", "r²SCAN+rVV10 puts Cu's and Ag's filled d levels too high, so such a compound's gap is typically 0.6 to 1.1 eV too narrow, and can close."], "values": {"r²SCAN_gap_without_the_coupling_eV": 1.29, "r²SCAN_gap_with_the_coupling_eV": 1.28, "valence_top_at": "near k = (0.33, 0, 0.04)", "conduction_bottom_at": "Γ", "valence_spin_splitting_meV": 16, "conduction_spin_splitting_meV": 0, "conduction_spin_splitting_coefficient_α_eV_Å": 0.06}, "structure": {"cell": {"a": 11.196, "b": 18.442, "c": 7.407, "beta": 125.62}, "sites": [["Ag", "4a", -0.0115, 0.0174, -0.0124], ["C", "4a", 0.0475, 0.3138, 0.0404], ["C", "4a", 0.0638, 0.3145, 0.7261], ["C", "4a", 0.0893, 0.4275, 0.9175], ["C", "4a", 0.2827, 0.3358, 0.1015], ["N", "4a", 0.1208, 0.3481, 0.946], ["H", "4a", 0.07, 0.2558, 0.0564], ["H", "4a", 0.0858, 0.2564, 0.7512], ["H", "4a", 0.0928, 0.338, 0.2025], ["H", "4a", 0.1209, 0.3392, 0.6626], ["H", "4a", 0.1363, 0.4509, 0.0809], ["H", "4a", 0.1411, 0.4509, 0.844], ["H", "4a", 0.3018, 0.2775, 0.112], ["H", "4a", 0.3214, 0.3579, 0.2633], ["H", "4a", 0.3365, 0.3629, 0.0364], ["H", "4a", 0.4299, 0.1758, 0.4271], ["H", "4a", 0.4462, 0.1749, 0.1146], ["H", "4a", 0.4705, 0.0651, 0.3095], ["Se", "4a", 0.1714, 0.1191, 0.0222], ["Se", "4a", 0.2102, 0.1512, 0.541], ["Se", "4a", 0.223, 0.065, 0.789], ["Se", "4a", 0.3416, 0.432, 0.6363], ["Se", "4a", 0.4594, 0.3205, 0.7958]], "relaxed_in": "r²SCAN+rVV10", "starting_structure": "a calculated one from the Materials Project"}, "ground_state": {"method": "r²SCAN+rVV10", "program": "dft", "energy_above_hull_meV_per_atom": 89, "magnetic_order": "none"}, "notes_on_the_results": {"notes": ["Without the coupling, the conduction edge at Γ has three levels within 289 meV. With it, the second pair of levels there lies 258 meV higher than the first, and the third 296 meV higher. The closest fit to one threefold level has a split-off energy of 44 meV. That doesn't count as a value, since unrelated levels can fit so small an energy by chance.", "Without the coupling, the valence edge isn't a threefold level that lies clear of the other bands, so it gets no split-off energy.", "Spins at the valence edge: the band's two branches lie 16 meV apart. The edge lies 0.196 Å⁻¹ from the zone-boundary point k = (0.5, 0.5, 0), where time reversal makes them meet, and 13 meV higher than the band there. Near that point they part by 2αk, with α of 0.12 eV Å roughly along [0 0 1] and next to nothing across it. But the edge lies in a direction in which they part far less, so it has been moved by something else, and no linear coefficient describes it.", "Spins at the conduction edge: the band's two branches lie within 1 meV of each other. Near Γ they part by 2αk, with a linear coefficient α of 0.06 eV Å roughly along [1 0 2], under 0.05 along [0 1 0], and next to nothing at right angles to both. The spins mix Rashba's pattern with Dresselhaus's. Their component along any one axis makes up at most 87% of their squared length, with each direction of k weighted by its splitting squared. Rashba's pattern makes up 83% of the spins' squared length, with the same weights."]}, "run_times": {"this_property": ["r²SCAN single point (46 atoms, 16 k-points): 29 s on 4 vCPUs (AMD EPYC).", "r²SCAN single point (46 atoms, 60 k-points): 24 s on 16 vCPUs (AMD EPYC).", "r²SCAN single point with band energies, 2 runs (46 atoms, 16 k-points): 20 s (bands at 16 k-points) and 41 s (bands at 61 k-points) on 16 vCPUs (AMD EPYC).", "r²SCAN+SOC single point with band energies (46 atoms, 16 k-points, with a search for the band edges over many further k-points): 2.6 min on 16 vCPUs (AMD EPYC).", "Together these used 67 vCPU-minutes."]}}